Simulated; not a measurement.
{"formula": "BaCu8Zn4", "space_group": "I4/mmm", "property": "relaxed structure and formation energy", "method": {"name": "r²SCAN", "program": "dft", "known_error": "On alloys and other crystals with few anions or none in our tests, it missed measured formation enthalpies by 0.05 eV per atom and volumes by 1.5% on average. Its competing phases and elements may have used any of our builds. Put on one zero, their energies agreed within 0.13 meV per atom in nine of ten, but about one magnetic run in fifty ended in another state."}, "notes": ["The hull is built from a list of measured and predicted phases of these elements, in the same method. Most of those were relaxed by a learned potential and then loosely by DFT, which in a few left the potential's cell as it was.", "In our tests the cohesive energies of 22 transition metals missed by 0.4 eV per atom on average, and a compound carries its elements' errors in proportion.", "The states at the Fermi level are averaged over about 0.1 eV.", "A label such as Cu1 counts that element's sites, in the structure's order.", "The formation energy is relative to bcc Ba, fcc Cu and hcp Zn.", "Our list of phases has no other structure of this formula, so none was compared."], "structure": {"cell": {"a": 8.953, "c": 4.852}, "sites": [["Ba", "2a", 0, 0, 0], ["Cu", "8i", 0.359, 0, 0], ["Cu", "8j", 0.2385, 0.5, 0], ["Zn", "8f", 0.25, 0.25, 0.25]], "relaxed_in": "r²SCAN", "before_relaxation": {"source": "a guess, made by putting other elements into a known structure and scaling its cell", "space_group": "I4/mmm", "cell": {"a": 8.757, "c": 5.088}, "sites": [["Ba", "2a", 0, 0, 0], ["Cu", "8i", 0.3429, 0, 0], ["Cu", "8j", 0.2757, 0.5, 0], ["Zn", "8f", 0.25, 0.25, 0.25]]}}, "values": {"formation_energy_eV_per_atom": -0.003, "energy_above_hull_meV_per_atom": 108, "cohesive_energy_eV_per_atom": 3.01, "band_gap_eV": 0.0, "states_at_fermi_level_per_eV_per_atom": 0.45, "unenhanced_sommerfeld_coefficient_mJ_per_K2_per_mol_of_atoms": 1.07, "density_g_per_cm3": 7.75, "volume_Å3_per_atom": 14.96, "magnetic_order": "none", "dimensions_of_bonding": 3, "is_polar": false, "nearest_neighbours_Å": {"Zn–Zn": 2.43, "Cu–Cu": 2.48, "Ba–Cu": 3.21}, "neighbours": {"Ba": "12 Cu (4 at 3.21 and 8 at 3.37 Å) and 8 Zn at 3.39 Å", "Cu1": "9 Cu (5 at 2.48 to 2.58 and 4 at 3.01 Å), 4 Zn at 2.73 Å and 1 Ba at 3.21 Å", "Cu2": "4 Cu (2 at 2.48 and 2 at 2.58 Å), 4 Zn at 2.55 Å and 2 Ba at 3.37 Å [2 more Cu at 3.31 Å]", "Zn": "2 Zn at 2.43 Å, 8 Cu (4 at 2.55 and 4 at 2.73 Å) and 2 Ba at 3.39 Å [distorted icosahedron]"}, "lowest_mixture_of_other_formulas": [{"formula": "BaCu2Zn3", "space_group": "Cmcm", "share_of_atoms": 0.462, "formation_energy_eV_per_atom": -0.19, "structure_is_from": "Alexandria"}, {"formula": "Cu3Zn", "space_group": "Pm-3m", "share_of_atoms": 0.308, "formation_energy_eV_per_atom": -0.076, "structure_is_by_analogy": true}, {"formula": "Cu", "share_of_atoms": 0.231}], "energy_above_that_mixture_meV_per_atom": 108}, "notes_on_the_results": {"notes": ["DFT reaches this structure both by itself and after a learned potential has taken the relaxation's first steps. No distortion of lower symmetry was looked for, except any that an order of spins or orbitals brings, so the crystal may be unstable against one.", "No lower state came from starting with parallel spins."]}, "run_times": {"relaxation_and_ground_state": ["The learned potential PET-MAD, first guess at the structure, which DFT may not use (13 atoms): 16 s on 4 vCPUs (AMD EPYC).", "r²SCAN single point, 6 runs (13 atoms): from 11 s (45 k-points, spin-polarised) to 33 s (160 k-points, light settings) on 4 vCPUs, summing to 1.9 min.", "r²SCAN relaxation (13 atoms, 180 k-points, 6 steps): 13 s on 16 vCPUs (AMD EPYC).", "r²SCAN relaxation (13 atoms, 81 k-points, 7 steps): 20 s on 4 vCPUs (AMD EPYC).", "r²SCAN single point with band energies (13 atoms, 256 k-points, bands at 140 k-points): 10 s on 16 vCPUs (AMD EPYC).", "Together these used 16 vCPU-minutes."]}}